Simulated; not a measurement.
{"formula": "NaCrF6", "space_group": "Pnma", "property": "effective masses", "method": {"name": "r²SCAN+U without spin–orbit coupling or phonons, as the bare bands' conductivity masses, averaged over each edge's carriers at 300 K", "program": "The DFT code and BoltzTraP2 26.3.1"}, "notes": ["A carrier's mass is the harmonic mean over directions.", "The distance to the next band is the least at one k-point, among the states within 0.1 eV of the edge.", "A density-of-states mass is that of one band with both spins which would hold as many carriers.", "The moments are held in their order, which a real crystal may have lost at 300 K. Another order, even of nearly the same energy, can halve or double a heavy mass.", "Values are capped at 50 mₑ. A heavier mass is only rough, and the interpolation's noise can make it far too light.", "These masses can depend strongly on the U, and with the same U two codes differed by a quarter in one of our tests. Real carriers in such a crystal may hop as small polarons, which are left out.", "Coordinates of k are in the reciprocal axes of the conventional cell.", "The remaining notes are on the crystal's structure and ground state.", "In our tests on five chlorides and bromides, the gap in r²SCAN with a U was up to 1.5 eV too narrow. We have tested no fluoride, whose gap may be several eV too narrow.", "r²SCAN+U can choose the wrong magnetic order, or give one to a crystal that really has none."], "caution": "Some of these results are doubtful; see the notes after them.", "values": {"electron_mass_mₑ": 9.8, "electron_masses_by_direction_mₑ": {"along c": 5.5, "along b": 9.6, "along a": "over 50"}, "electron_density_of_states_mass_mₑ": 9.1, "effective_density_of_conduction_states_at_300_K_per_cm3": 6.9e+20, "conduction_bottom_at": "Γ", "distance_to_the_next_conduction_band_of_its_spin_eV": 0.0, "distance_to_the_conduction_bottom_of_the_other_spin_eV": 0.9, "hole_mass_mₑ": 27, "hole_masses_by_direction_mₑ": {"along b": 9.4, "along a": "over 50", "along c": "over 50"}, "hole_density_of_states_mass_mₑ": 21, "effective_density_of_valence_states_at_300_K_per_cm3": 2.4e+21, "valence_top_at": "zone-boundary point k = (0, 0.5, 0.5)", "distance_to_the_next_valence_band_of_its_spin_eV": 0.0, "distance_to_the_valence_top_of_the_other_spin_eV": 1.11}, "structure": {"cell": {"a": 9.417, "b": 5.836, "c": 7.603}, "sites": [["Na", "4c", 0.0028, 0.25, 0.1651], ["Cr", "4c", 0.23, 0.25, 0.6169], ["F", "4c", 0.1653, 0.25, 0.4003], ["F", "4c", 0.305, 0.25, 0.8217], ["F", "8d", 0.1072, 0.0339, 0.6749], ["F", "8d", 0.1419, 0.5365, 0.0494]], "relaxed_in": "r²SCAN+U (U = 1 eV on Cr)", "starting_structure": "a calculated one from the Materials Project"}, "ground_state": {"method": "r²SCAN+U", "program": "dft", "energy_above_hull_meV_per_atom": 0, "magnetic_order": "ferromagnetic", "kind_of_order_is_decided_in_this_method": false}, "notes_on_the_results": {"notes": ["Electrons, whose edge lies at Γ: 5.49 mₑ along c, 9.57 along b and 55 along a, with a harmonic mean of 9.85. Their density-of-states mass, that of one band with both spins which would hold as many carriers as all their valleys do, is 9.13 mₑ. At the edge's own wavevector, the next band of its spin lies 0.02 eV higher. Among the states within 0.1 eV of the edge, that vertical distance falls to zero. The other spin's edge lies about 0.90 eV higher.", "Holes, whose edge lies at the zone-boundary point k = (0, 0.5, 0.5): 9.44 mₑ along b, 550 along a and 720 along c, with a harmonic mean of 27.5. Their density-of-states mass, that of one band with both spins which would hold as many carriers as all their valleys do, is 21.1 mₑ. Two bands of one spin meet at the edge. The other spin's edge lies about 1.11 eV lower.", "The gap of these bands, 0.90 eV, is well under HSE06's, 2.90, but HSE06 can overstate the gaps of such compounds, so either may be the nearer.", "The remaining notes are on the crystal's structure and ground state.", "The magnetic order is undecided, since the lowest states are too close to rank with confidence.", "The gap depends on the order: in r²SCAN+U and on the same k-points, another state, with opposed spins and no net moment, has a gap that is 0.13 eV wider."], "on_the_method": {"known_error": "We have no test on magnets or on bands as narrow as its electrons' and holes', whose masses depend strongly on the functional and the U, and whose real carriers often hop as small polarons."}}, "run_times": {"this_property": ["r²SCAN+U single point with band energies, 6 runs (32 atoms, 90 k-points, spin-polarised): from 24 s (bands at 2 k-points) to 99 s (bands at 320 k-points) on 16 vCPUs (AMD EPYC), summing to 5.6 min.", "BoltzTraP2, band interpolation and Boltzmann transport (32 atoms, 12 bands, 259 irreducible k-points): 7 s on 4 vCPUs (AMD EPYC).", "Together these used 91 vCPU-minutes."]}}